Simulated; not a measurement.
{"formula": "C8H17B10NO", "space_group": "P2_1", "property": "effective masses", "method": {"name": "r²SCAN+rVV10 without spin–orbit coupling or phonons, as the bare bands' conductivity masses, averaged over each edge's carriers at 300 K", "program": "The DFT code and BoltzTraP2 26.3.1"}, "notes": ["A carrier's mass is the harmonic mean over directions.", "The distance to the next band is the least at one k-point, among the states within 0.1 eV of the edge.", "A density-of-states mass gives the effective density of states at 300 K, and can lie under the conductivity mass where a band isn't parabolic.", "Values are capped at 50 mₑ. A heavier mass is only rough, and the interpolation's noise can make it far too light.", "Coordinates of k are in the reciprocal axes of the conventional cell.", "The remaining notes are on the crystal's structure and ground state.", "In a crystal of molecules, the gap in r²SCAN+rVV10 was typically 35 to 45% narrower than by G₀W₀ in our tests."], "caution": "Some of these results are doubtful; see the notes after them.", "values": {"electron_mass_mₑ": 9.5, "electron_masses_by_direction_mₑ": {"along b": 4.4, "along a": 12, "normal to the ab plane": "over 50"}, "electron_density_of_states_mass_mₑ": 7.4, "effective_density_of_conduction_states_at_300_K_per_cm3": 5e+20, "conduction_bottom_at": "zone-boundary point k = (0.5, 0, −0.5)", "distance_to_the_next_conduction_band_eV": 0.14, "hole_mass_mₑ": 41, "hole_masses_by_direction_mₑ": {"along b": 22, "at 3° from a": "over 50", "at 3° from the normal to the ab plane": "over 50"}, "hole_density_of_states_mass_mₑ": 14, "effective_density_of_valence_states_at_300_K_per_cm3": 1.3e+21, "valence_top_at": "zone-boundary point k = (0, 0, 0.5)", "distance_to_the_next_valence_band_eV": 0.0}, "structure": {"cell": {"a": 10.145, "b": 6.714, "c": 10.134, "beta": 105.16}, "sites": [["C", "2a", 0.0011, 0, 0.1188], ["C", "2a", 0.1099, 0.9465, 0.2527], ["C", "2a", 0.14, 0.4259, 0.8825], ["C", "2a", 0.234, 0.5563, 0.8509], ["C", "2a", 0.2947, 0.1692, 0.9151], ["C", "2a", 0.316, 0.7279, 0.3867], ["C", "2a", 0.3627, 0.4863, 0.8507], ["C", "2a", 0.394, 0.2879, 0.8833], ["H", "2a", 0.0037, 0.6625, 0.8834], ["H", "2a", 0.0544, 0.3246, 0.6185], ["H", "2a", 0.0431, 0.2381, 0.372], ["H", "2a", 0.0783, 0.0481, 0.9657], ["H", "2a", 0.1044, 0.5667, 0.233], ["H", "2a", 0.1529, 0.9885, 0.6397], ["H", "2a", 0.193, 0.5599, 0.5404], ["H", "2a", 0.2048, 0.7096, 0.8249], ["H", "2a", 0.2516, 0.2385, 0.2182], ["H", "2a", 0.2882, 0.8124, 0.1375], ["H", "2a", 0.3151, 0.0136, 0.9426], ["H", "2a", 0.3482, 0.2539, 0.5358], ["H", "2a", 0.381, 0.6005, 0.3854], ["H", "2a", 0.4358, 0.8227, 0.6283], ["H", "2a", 0.437, 0.5845, 0.8247], ["H", "2a", 0.4926, 0.2257, 0.8836], ["H", "2a", 0.4988, 0.9746, 0.3778], ["B", "2a", 0.062, 0.8571, 0.3918], ["B", "2a", 0.1214, 0.104, 0.3874], ["B", "2a", 0.1493, 0.7063, 0.3003], ["B", "2a", 0.1824, 0.9564, 0.5358], ["B", "2a", 0.2004, 0.7091, 0.481], ["B", "2a", 0.2467, 0.1059, 0.2941], ["B", "2a", 0.2641, 0.86, 0.2407], ["B", "2a", 0.2966, 0.1111, 0.4752], ["B", "2a", 0.3453, 0.8666, 0.5325], ["B", "2a", 0.3845, 0.9587, 0.3835], ["O", "2a", 0.0391, 0.9314, 0.0035], ["N", "2a", 0.1705, 0.2352, 0.9144]], "relaxed_in": "r²SCAN+rVV10", "starting_structure": "a measured one from the Crystallography Open Database"}, "ground_state": {"method": "r²SCAN+rVV10", "program": "dft", "energy_above_hull_meV_per_atom": 236, "magnetic_order": "none"}, "notes_on_the_results": {"notes": ["Electrons, whose edge lies at the zone-boundary point k = (0.5, 0, −0.5): 4.39 mₑ along b, 11.5 along a and 650 normal to the ab plane, with a harmonic mean of 9.48. Their density-of-states mass, with all bands and valleys, is 7.37 mₑ. At the edge's own wavevector, the next band lies 0.33 eV higher. Among the states within 0.1 eV of the edge, that vertical distance falls to about 0.14 eV.", "Holes, whose edge lies at the zone-boundary point k = (0, 0, 0.5): 21.9 mₑ along b, 51 at 3° from a and 140 at 3° from the normal to the ab plane, with a harmonic mean of 41.3. Their density-of-states mass, with all bands and valleys, is 13.8 mₑ. At the edge's own wavevector, the next band lies 0.11 eV lower. Among the states within 0.1 eV of the edge, that vertical distance falls to zero.", "HSE06 puts the valence top at zone-boundary point k = (0, 0.5, 0), so the holes' masses may differ from these."], "on_the_method": {"known_error": "We have no test on crystals of molecules or on bands as narrow as its electrons' and holes', whose masses depend strongly on the functional, and whose real carriers often hop as small polarons."}}, "run_times": {"this_property": ["r²SCAN+rVV10 single point with band energies, 6 runs (74 atoms, 18 k-points): from 18 s (bands at 1 k-point) to 3.3 min (bands at 320 k-points) on 16 vCPUs (Intel Xeon), summing to 11 min.", "BoltzTraP2, band interpolation and Boltzmann transport (74 atoms, 8 bands, 290 irreducible k-points): 3 s on 4 vCPUs (AMD EPYC).", "Together these used 3.0 vCPU-hours."]}}